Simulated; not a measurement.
{"formula": "NiPd2", "space_group": "I4/mmm", "property": "plasma frequency and Fermi velocity", "method": {"name": "r²SCAN", "program": "The DFT code and BoltzTraP2 26.3.1", "known_error": "In our tests on 28 metals, its plasma frequencies missed the measured ones by 13% in the median and were mostly too high, most of all in the magnets Fe and FeSn, at 1.7 and 2.6 times the measured."}, "notes": ["BoltzTraP2 interpolated the bands from 456 irreducible k-points. The sums over the Fermi surface are at 300 K, without spin–orbit coupling. The plasma frequency is Drude's, unscreened. All electrons are taken to have one mean free path λ, which isn't calculated. Correlations that make electrons heavier are left out.", "These are the figures of the magnetic order that is given, and can change much with that order.", "The remaining notes are on the crystal's structure and ground state.", "r²SCAN can give a metal moments that are too large, or that the real one lacks, and can choose the wrong order."], "values": {"plasma_frequency_eV": 6.76, "rms_fermi_velocity_1e5_m_per_s": 5.36, "resistivity_times_mean_free_path_1e-16_ohm_m2": 6.92, "lowest_plasma_frequency_eV": 6.27, "highest_plasma_frequency_eV": 7.0, "resistivity_times_mean_free_path_along_best_axis_1e-16_ohm_m2": 6.19, "resistivity_times_mean_free_path_along_worst_axis_1e-16_ohm_m2": 9.08, "spin_polarisation_of_current_percent": 14}, "structure": {"cell": {"a": 2.742, "c": 10.868}, "sites": [["Ni", "2a", 0, 0, 0], ["Pd", "4e", 0, 0, 0.3438]], "relaxed_in": "r²SCAN", "starting_structure": "a calculated one from the Alexandria database"}, "ground_state": {"method": "r²SCAN", "program": "dft", "energy_above_hull_meV_per_atom": 4, "magnetic_order": "ferromagnetic"}, "notes_on_the_results": {"notes": ["The plasma frequency is 7.00 eV in the ab plane and 6.27 along c, with a root mean square of 6.76.", "The resistivity times λ is 6.19 × 10⁻¹⁶ Ω m² in the ab plane and 9.08 along c, with a harmonic mean of 6.92.", "The mean plasma frequency is 5.10 eV for the majority spin and 4.44 eV for the minority spin, which add in squares. In these sums the two spins have 0.11 and 0.72 states per eV and atom, with root-mean-square velocities of 10.9 and 3.79 × 10⁵ m/s. With one relaxation time, the current's spin polarisation is 14%, in favour of the majority spin."]}, "run_times": {"this_property": ["r²SCAN single point with band energies (3 atoms, 6,400 k-points, bands at 161 k-points, spin-polarised): 30 s on 4 vCPUs (AMD EPYC).", "r²SCAN single point with band energies, 2 runs (3 atoms, 6,400 k-points, spin-polarised): 13 s (bands at 320 k-points) and 14 s (bands at 456 k-points) on 16 vCPUs (AMD EPYC).", "BoltzTraP2, band interpolation and Boltzmann transport, 2 runs (3 atoms): 24 s (13 bands, 161 irreducible k-points) and 25 s (14 bands, 456 irreducible k-points) on 4 vCPUs (AMD EPYC).", "Together these used 12 vCPU-minutes."]}}